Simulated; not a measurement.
{"formula": "Cs2Sn(NH2)6", "space_group": "P-3", "property": "Bader charges", "method": {"name": "r²SCAN+rVV10, with Bader's analysis of the density", "program": "our DFT code", "known_error": "In our tests on over 100 crystals, our DFT code's and VASP's mean charges of an element differed by 0.01 e in the median, and by about 0.3 e at most, in perchlorates, where our DFT code's match a calculation with all the electrons."}, "notes": ["A Bader charge is not an oxidation state: in a salt it's usually smaller, and in an alloy it also counts how the atoms share the space.", "Our own script averages the atoms' charges, and gives any maximum of the density on a bond between two like atoms of a non-metal or metalloid to those atoms.", "The values leave out spin–orbit coupling.", "The remaining notes are on the crystal's structure and ground state.", "The gap in r²SCAN+rVV10 is typically 20 to 30% too narrow, by our tests."], "structure": {"cell": {"a": 6.869, "c": 5.554}, "sites": [["Cs", "2d", "1/3", "2/3", 0.2402], ["Sn", "1a", 0, 0, 0], ["N", "6g", 0.1071, 0.3028, 0.7824], ["H", "6g", 0.0682, 0.2584, 0.6064], ["H", "6g", 0.1269, 0.7226, 0.7853]], "relaxed_in": "r²SCAN+rVV10", "starting_structure": "a calculated one from the Materials Project"}, "values": {"mean_charges_e": {"Cs": 0.85, "Sn": 2.29, "N": -1.3, "H": 0.32}, "mean_basin_volumes_Å3": {"Cs": 33.6, "Sn": 11.4, "N": 16.7, "H": 4.0}}, "ground_state": {"method": "r²SCAN+rVV10", "program": "our DFT code", "energy_above_hull_meV_per_atom": 0, "magnetic_order": "none"}, "run_times": {"this_property": ["Our DFT code, r²SCAN+rVV10 single point with Bader charges (21 atoms, 180 k-points): 9 s on 16 vCPUs (AMD EPYC)."]}}